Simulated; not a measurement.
{"material": "Mg₀.₃₇₅Zn₀.₆₂₅O/ZnO on ZnO(10−10)", "family": "junctions of wurtzite nitrides and oxides", "design": {"substrate": "ZnO", "face": "10-10", "first": "Mg0.375Zn0.625O", "second": "ZnO"}, "junction": "Mg₀.₃₇₅Zn₀.₆₂₅O/ZnO on ZnO(10−10)", "substrate": "ZnO", "face": "10-10", "method": "VASP. Each layer is strained to the substrate's lattice and relaxed in r²SCAN+rVV10. Its band edges are HSE06's, plus the shift that spin–orbit coupling gives the valence edge in r²SCAN. A superlattice of the two, relaxed in r²SCAN, lines them up. An alloy's conduction edge is the centre of its lowest unfolded valley.", "check_against_measurements": {"summary": "Against ten measured wurtzite junctions, all with GaN or ZnO as one side, changes in the barrier for holes were worse than predicting none. That comes from ScAlN on GaN, which missed a second-hand value (Jin et al., 2020, as quoted by Lonergan et al., 2026) by 0.79 eV. Our DFT code gives the same barrier within 0.01, and the cause is unchecked. Scandium was left out of these rules after that was seen. The other nine missed by 0.07 on average, where their measured barriers average only 0.11 and none is over 0.25, so they miss the bar too. Of four barriers for electrons, two came out at about half the measured value, and one at over twice it. Larger barriers are unchecked, and the gaps weren't scored.", "properties": {"barrier for electrons": {"bar": "missed, with only four measured junctions against the six needed, which were 0.18 eV off on barriers that average 0.33", "least_change_taken_as_resolved": "0.35 eV"}, "barrier for holes": {"bar": "missed, with an error in a change of 0.25 eV, or 0.09 without one junction with scandium, where predicting no change has 0.17 and the bar is half of that", "least_change_taken_as_resolved": "0.35 eV"}}, "failed": {"barrier for holes, counting one junction with scandium, which was then left out of the family": "an error in a change of 0.25 eV, against a bar of 0.09 and 0.17 for predicting no change"}}, "limits": "The atoms are at rest and the interfaces abrupt. Each layer is taken as coherent and uniform, whether or not it could be grown so. This method's gaps are mostly too small, by up to about 0.3 eV in cubic III–V compounds, 0.5 in cubic II–VI ones and 0.9 in ZnO, so it can close a narrow gap that is really open. An alloy's small cell can split its top valence bands without any strain, which lifts its valence edge. The small cell also mixes the valleys, so the conduction edge can lie 0.3 eV above the cell's lowest level, and is then uncertain by about 0.1.", "definition": "A barrier is the step in energy that a carrier meets in passing from the first layer into the second, as the mean of the superlattice's two interfaces. For electrons it is the second layer's conduction edge less the first's, and for holes the first layer's valence edge less the second's.", "barriers_eV": {"HSE06": {"electrons": -0.473, "holes": -0.358}, "HSE06 with spin–orbit coupling": {"electrons": -0.473, "holes": -0.368}}, "alignment_as_calculated": "of type I, with both carriers in the second layer", "first_layer": {"material": "Mg0.375Zn0.625O", "cell": "one special quasirandom structure of 32 atoms", "unstrained_a_by_Vegards_law_A": 3.231, "mean_strain_in_plane_percent": 0.01, "strain_along_growth_axis_percent": 0.08, "mean_tensile_stress_in_plane_GPa": 0.6, "mean_bond_lengths_A": {"Mg–O": 1.962, "Zn–O": 1.977}, "band_gap_eV": {"HSE06": 3.321, "HSE06 with spin–orbit coupling": 3.312}, "HSE06_valleys_above_conduction_edge_eV": {"Γ": [0.0], "U": [4.43, 4.42, 4.43], "M": [5.11, 5.11, 5.1], "K": [5.92]}, "r2SCAN_splitting_of_top_two_valence_bands_by_strain_and_the_cells_low_symmetry_eV": 0.034, "structure_before_relaxing": {"cell_A": [[10.428, 0.0, 0.0], [0.0, 6.456, 0.0], [0.0, -3.228, 5.596]], "symbols": ["Mg", "O", "Zn", "O", "Zn", "O", "Mg", "O", "Zn", "O", "Zn", "O", "Zn", "O", "Zn", "O", "Zn", "O", "Mg", "O", "Zn", "O", "Zn", "O", "Zn", "O", "Mg", "O", "Mg", "O", "Mg", "O"], "positions_A": [[1.304, 0.0, 1.865], [3.259, 0.0, 1.865], [3.91, 1.614, 0.933], [0.652, 1.614, 0.933], [1.304, -1.614, 4.663], [3.259, -1.614, 4.663], [3.91, 0.0, 3.731], [0.652, 0.0, 3.731], [1.304, 3.228, 1.865], [3.259, 3.228, 1.865], [3.91, 4.842, 0.933], [0.652, 4.842, 0.933], [1.304, 1.614, 4.663], [3.259, 1.614, 4.663], [3.91, 3.228, 3.731], [0.652, 3.228, 3.731], [6.518, 0.0, 1.865], [8.473, 0.0, 1.865], [9.124, 1.614, 0.933], [5.866, 1.614, 0.933], [6.518, -1.614, 4.663], [8.473, -1.614, 4.663], [9.124, 0.0, 3.731], [5.866, 0.0, 3.731], [6.518, 3.228, 1.865], [8.473, 3.228, 1.865], [9.124, 4.842, 0.933], [5.866, 4.842, 0.933], [6.518, 1.614, 4.663], [8.473, 1.614, 4.663], [9.124, 3.228, 3.731], [5.866, 3.228, 3.731]]}, "structure_after_relaxing": {"cell_A": [[10.428, 0.0, 0.0], [0.0, 6.456, 0.0], [0.0, -3.228, 5.601]], "symbols": ["Mg", "O", "Zn", "O", "Zn", "O", "Mg", "O", "Zn", "O", "Zn", "O", "Zn", "O", "Zn", "O", "Zn", "O", "Mg", "O", "Zn", "O", "Zn", "O", "Zn", "O", "Mg", "O", "Mg", "O", "Mg", "O"], "positions_A": [[1.283, -0.001, 1.862], [3.252, -0.001, 1.879], [3.91, 1.592, 0.927], [0.636, 1.6, 0.936], [1.289, -1.626, 4.679], [3.273, -1.613, 4.664], [3.885, -0.004, 3.731], [0.682, 0.0, 3.731], [1.293, 3.222, 1.849], [3.278, 3.222, 1.856], [3.907, 4.857, 0.941], [0.643, 4.849, 0.939], [1.3, 1.619, 4.683], [3.288, 1.61, 4.668], [3.899, 3.232, 3.729], [0.649, 3.221, 3.725], [6.524, -0.006, 1.89], [8.51, -0.001, 1.865], [9.088, 1.623, 0.933], [5.897, 1.607, 0.928], [6.513, -1.601, 4.646], [8.496, -1.619, 4.667], [9.117, 0.014, 3.749], [5.854, 0.014, 3.738], [6.512, 3.235, 1.867], [8.495, 3.228, 1.868], [9.096, 4.833, 0.933], [5.893, 4.849, 0.926], [6.5, 1.612, 4.664], [8.469, 1.63, 4.676], [9.099, 3.227, 3.727], [5.888, 3.223, 3.733]]}}, "second_layer": {"material": "ZnO", "cell": "four atoms", "unstrained_a_by_Vegards_law_A": 3.228, "mean_strain_in_plane_percent": 0.0, "strain_along_growth_axis_percent": 0.02, "mean_tensile_stress_in_plane_GPa": 0.0, "mean_bond_lengths_A": {"Zn–O": 1.97}, "band_gap_eV": {"HSE06": 2.49, "HSE06 with spin–orbit coupling": 2.471}, "HSE06_valleys_above_conduction_edge_eV": {"Γ": [-0.0], "U": [4.82, 4.82, 4.82], "M": [5.34, 5.34, 5.34], "K": [6.86]}, "r2SCAN_splitting_of_top_two_valence_bands_eV": 0.036, "structure_before_relaxing": {"cell_A": [[5.214, 0.0, 0.0], [0.0, 3.228, 0.0], [0.0, -1.614, 2.796]], "symbols": ["Zn", "O", "Zn", "O"], "positions_A": [[1.304, 0.0, 1.864], [3.259, 0.0, 1.864], [3.91, 1.614, 0.932], [0.652, 1.614, 0.932]]}, "structure_after_relaxing": {"cell_A": [[5.214, 0.0, 0.0], [0.0, 3.228, 0.0], [0.0, -1.614, 2.796]], "symbols": ["Zn", "O", "Zn", "O"], "positions_A": [[1.293, 0.0, 1.864], [3.269, -0.0, 1.864], [3.9, 1.614, 0.932], [0.662, 1.614, 0.932]]}}, "superlattice_before_relaxing": {"cell_A": [[10.428, 0.0, 0.0], [0.0, 6.456, 0.0], [0.0, 0.0, 22.385]], "symbols": ["Mg", "O", "Zn", "O", "Zn", "O", "Mg", "O", "Zn", "O", "Zn", "O", "Zn", "O", "Zn", "O", "Zn", "O", "Mg", "O", "Zn", "O", "Zn", "O", "Zn", "O", "Mg", "O", "Mg", "O", "Mg", "O", "Mg", "O", "Zn", "O", "Zn", "O", "Mg", "O", "Zn", "O", "Zn", "O", "Zn", "O", "Zn", "O", "Zn", "O", "Mg", "O", "Zn", "O", "Zn", "O", "Zn", "O", "Mg", "O", "Mg", "O", "Mg", "O", "Zn", "O", "Zn", "O", "Zn", "O", "Zn", "O", "Zn", "O", "Zn", "O", "Zn", "O", "Zn", "O", "Zn", "O", "Zn", "O", "Zn", "O", "Zn", "O", "Zn", "O", "Zn", "O", "Zn", "O", "Zn", "O", "Zn", "O", "Zn", "O", "Zn", "O", "Zn", "O", "Zn", "O", "Zn", "O", "Zn", "O", "Zn", "O", "Zn", "O", "Zn", "O", "Zn", "O", "Zn", "O", "Zn", "O", "Zn", "O", "Zn", "O", "Zn", "O"], "positions_A": [[1.283, 6.455, 1.862], [3.252, 6.455, 1.879], [3.91, 1.592, 0.927], [0.636, 1.6, 0.936], [1.289, 4.83, 4.679], [3.273, 4.843, 4.664], [3.885, 6.452, 3.731], [0.682, 0.0, 3.731], [1.293, 3.222, 1.849], [3.278, 3.222, 1.856], [3.907, 4.857, 0.941], [0.643, 4.849, 0.939], [1.3, 1.619, 4.683], [3.288, 1.61, 4.668], [3.899, 3.232, 3.729], [0.649, 3.221, 3.725], [6.524, 6.45, 1.89], [8.51, 6.455, 1.865], [9.088, 1.623, 0.933], [5.897, 1.607, 0.928], [6.513, 4.855, 4.646], [8.496, 4.837, 4.667], [9.117, 0.014, 3.749], [5.854, 0.014, 3.738], [6.512, 3.235, 1.867], [8.495, 3.228, 1.868], [9.096, 4.833, 0.933], [5.893, 4.849, 0.926], [6.5, 1.612, 4.664], [8.469, 1.63, 4.676], [9.099, 3.227, 3.727], [5.888, 3.223, 3.733], [1.283, 3.227, 7.463], [3.252, 3.227, 7.48], [3.91, 4.82, 6.528], [0.636, 4.828, 6.537], [1.289, 1.602, 10.28], [3.273, 1.615, 10.265], [3.885, 3.224, 9.332], [0.682, 3.228, 9.332], [1.293, 6.45, 7.45], [3.278, 6.45, 7.457], [3.907, 1.629, 6.541], [0.643, 1.621, 6.539], [1.3, 4.847, 10.284], [3.288, 4.838, 10.268], [3.899, 0.004, 9.33], [0.649, 6.449, 9.326], [6.524, 3.222, 7.491], [8.51, 3.227, 7.466], [9.088, 4.851, 6.534], [5.897, 4.835, 6.528], [6.513, 1.627, 10.246], [8.496, 1.609, 10.268], [9.117, 3.242, 9.35], [5.854, 3.242, 9.339], [6.512, 0.007, 7.468], [8.495, 0.0, 7.469], [9.096, 1.605, 6.533], [5.893, 1.621, 6.527], [6.5, 4.84, 10.265], [8.469, 4.858, 10.277], [9.099, 6.455, 9.328], [5.888, 6.451, 9.334], [1.293, 0.0, 13.065], [3.269, -0.0, 13.066], [3.9, 1.614, 12.134], [0.662, 1.614, 12.134], [1.293, 4.842, 15.861], [3.269, 4.842, 15.862], [3.9, 6.456, 14.93], [0.662, -0.0, 14.929], [1.293, 3.228, 18.657], [3.269, 3.228, 18.657], [3.9, 4.842, 17.726], [0.662, 4.842, 17.725], [1.293, 1.614, 21.453], [3.269, 1.614, 21.453], [3.9, 3.228, 20.522], [0.662, 3.228, 20.521], [1.293, 3.228, 13.065], [3.269, 3.228, 13.066], [3.9, 4.842, 12.134], [0.662, 4.842, 12.134], [1.293, 1.614, 15.861], [3.269, 1.614, 15.862], [3.9, 3.228, 14.93], [0.662, 3.228, 14.929], [1.293, 0.0, 18.657], [3.269, -0.0, 18.657], [3.9, 1.614, 17.726], [0.662, 1.614, 17.725], [1.293, 4.842, 21.453], [3.269, 4.842, 21.453], [3.9, 6.456, 20.522], [0.662, -0.0, 20.521], [6.507, 0.0, 13.065], [8.483, -0.0, 13.066], [9.114, 1.614, 12.134], [5.876, 1.614, 12.134], [6.507, 4.842, 15.861], [8.483, 4.842, 15.862], [9.114, 6.456, 14.93], [5.876, -0.0, 14.929], [6.507, 3.228, 18.657], [8.483, 3.228, 18.657], [9.114, 4.842, 17.726], [5.876, 4.842, 17.725], [6.507, 1.614, 21.453], [8.483, 1.614, 21.453], [9.114, 3.228, 20.522], [5.876, 3.228, 20.521], [6.507, 3.228, 13.065], [8.483, 3.228, 13.066], [9.114, 4.842, 12.134], [5.876, 4.842, 12.134], [6.507, 1.614, 15.861], [8.483, 1.614, 15.862], [9.114, 3.228, 14.93], [5.876, 3.228, 14.929], [6.507, 0.0, 18.657], [8.483, -0.0, 18.657], [9.114, 1.614, 17.726], [5.876, 1.614, 17.725], [6.507, 4.842, 21.453], [8.483, 4.842, 21.453], [9.114, 6.456, 20.522], [5.876, -0.0, 20.521]]}, "superlattice_after_relaxing": {"cell_A": [[10.428, 0.0, 0.0], [0.0, 6.456, 0.0], [0.0, 0.0, 22.385]], "symbols": ["Mg", "O", "Zn", "O", "Zn", "O", "Mg", "O", "Zn", "O", "Zn", "O", "Zn", "O", "Zn", "O", "Zn", "O", "Mg", "O", "Zn", "O", "Zn", "O", "Zn", "O", "Mg", "O", "Mg", "O", "Mg", "O", "Mg", "O", "Zn", "O", "Zn", "O", "Mg", "O", "Zn", "O", "Zn", "O", "Zn", "O", "Zn", "O", "Zn", "O", "Mg", "O", "Zn", "O", "Zn", "O", "Zn", "O", "Mg", "O", "Mg", "O", "Mg", "O", "Zn", "O", "Zn", "O", "Zn", "O", "Zn", "O", "Zn", "O", "Zn", "O", "Zn", "O", "Zn", "O", "Zn", "O", "Zn", "O", "Zn", "O", "Zn", "O", "Zn", "O", "Zn", "O", "Zn", "O", "Zn", "O", "Zn", "O", "Zn", "O", "Zn", "O", "Zn", "O", "Zn", "O", "Zn", "O", "Zn", "O", "Zn", "O", "Zn", "O", "Zn", "O", "Zn", "O", "Zn", "O", "Zn", "O", "Zn", "O", "Zn", "O", "Zn", "O"], "positions_A": [[1.286, 6.454, 1.862], [3.25, 6.454, 1.887], [3.905, 1.598, 0.943], [0.635, 1.6, 0.949], [1.286, 4.837, 4.68], [3.271, 4.849, 4.666], [3.892, 6.448, 3.732], [0.677, 0.002, 3.725], [1.287, 3.224, 1.86], [3.272, 3.226, 1.868], [3.901, 4.854, 0.943], [0.637, 4.85, 0.95], [1.296, 1.619, 4.679], [3.285, 1.604, 4.663], [3.899, 3.233, 3.738], [0.641, 3.226, 3.734], [6.524, 6.451, 1.893], [8.508, 6.457, 1.863], [9.095, 1.622, 0.936], [5.889, 1.609, 0.942], [6.513, 4.857, 4.654], [8.496, 4.838, 4.671], [9.111, 0.018, 3.748], [5.856, 0.016, 3.743], [6.515, 3.233, 1.875], [8.498, 3.228, 1.869], [9.097, 4.834, 0.939], [5.886, 4.847, 0.938], [6.503, 1.611, 4.666], [8.468, 1.635, 4.679], [9.099, 3.23, 3.727], [5.888, 3.222, 3.742], [1.287, 3.229, 7.452], [3.251, 3.229, 7.477], [3.907, 4.825, 6.531], [0.632, 4.829, 6.538], [1.295, 1.605, 10.261], [3.276, 1.621, 10.253], [3.895, 3.221, 9.321], [0.683, 3.231, 9.316], [1.289, 6.454, 7.446], [3.274, 6.455, 7.458], [3.905, 1.631, 6.536], [0.64, 1.626, 6.537], [1.304, 4.852, 10.261], [3.289, 4.831, 10.253], [3.902, 0.004, 9.33], [0.646, 6.455, 9.32], [6.524, 3.222, 7.488], [8.511, 3.231, 7.456], [9.089, 4.86, 6.536], [5.894, 4.841, 6.536], [6.508, 1.631, 10.254], [8.489, 1.615, 10.255], [9.121, 3.244, 9.341], [5.858, 3.246, 9.338], [6.514, 0.011, 7.477], [8.5, 0.006, 7.477], [9.098, 1.605, 6.533], [5.893, 1.62, 6.525], [6.503, 4.837, 10.27], [8.465, 4.859, 10.254], [9.108, 6.461, 9.334], [5.891, 6.448, 9.344], [1.293, -0.001, 13.064], [3.268, -0.001, 13.062], [3.901, 1.608, 12.121], [0.662, 1.612, 12.125], [1.294, 4.839, 15.864], [3.27, 4.839, 15.859], [3.901, 6.454, 14.926], [0.663, -0.003, 14.929], [1.294, 3.225, 18.665], [3.27, 3.225, 18.663], [3.9, 4.838, 17.725], [0.664, 4.839, 17.729], [1.289, 1.615, 21.475], [3.268, 1.61, 21.466], [3.899, 3.225, 20.529], [0.66, 3.225, 20.53], [1.295, 3.227, 13.061], [3.271, 3.225, 13.057], [3.903, 4.845, 12.128], [0.665, 4.842, 12.122], [1.294, 1.612, 15.864], [3.269, 1.612, 15.86], [3.9, 3.225, 14.924], [0.664, 3.226, 14.926], [1.293, -0.003, 18.667], [3.269, -0.003, 18.659], [3.9, 1.612, 17.725], [0.664, 1.611, 17.73], [1.289, 4.835, 21.475], [3.267, 4.84, 21.464], [3.898, 6.453, 20.524], [0.663, -0.003, 20.533], [6.507, -0.003, 13.063], [8.486, 0.0, 13.055], [9.11, 1.62, 12.123], [5.879, 1.615, 12.127], [6.508, 4.84, 15.862], [8.484, 4.841, 15.856], [9.115, 6.454, 14.921], [5.877, -0.002, 14.928], [6.507, 3.225, 18.66], [8.483, 3.226, 18.653], [9.116, 4.84, 17.721], [5.876, 4.839, 17.727], [6.511, 1.611, 21.455], [8.489, 1.612, 21.464], [9.108, 3.226, 20.517], [5.875, 3.225, 20.525], [6.504, 3.231, 13.067], [8.483, 3.232, 13.06], [9.114, 4.84, 12.113], [5.881, 4.841, 12.121], [6.509, 1.612, 15.862], [8.485, 1.612, 15.856], [9.116, 3.227, 14.923], [5.876, 3.226, 14.931], [6.508, -0.003, 18.659], [8.484, -0.002, 18.654], [9.116, 1.611, 17.721], [5.876, 1.611, 17.727], [6.512, 4.841, 21.452], [8.489, 4.84, 21.466], [9.111, 6.454, 20.519], [5.874, -0.002, 20.523]]}, "run_times": ["r²SCAN+rVV10 relaxation of a strained layer in VASP, 2 runs (4 to 32 atoms): 126 to 2,728 s each on 16 vCPUs (AMD EPYC, Intel Xeon).", "r²SCAN and HSE06 levels of a strained layer in VASP, 2 runs (4 to 32 atoms): 204 to 2,930 s each on 16 vCPUs (AMD EPYC, Intel Xeon).", "r²SCAN levels of a strained layer, without and with spin–orbit coupling, in VASP, 2 runs (4 to 32 atoms): 68 to 698 s each on 16 vCPUs (AMD EPYC).", "r²SCAN relaxation of the superlattice in VASP (128 atoms): 1,278 s on 60 vCPUs (Intel Xeon)."]}